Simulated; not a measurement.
{"formula": "BaCu2P4", "space_group": "Fddd", "property": "electron–phonon coupling and superconductivity", "method": {"name": "An attempt at harmonic phonons and their coupling to the electrons by linear response in r²SCAN, without spin–orbit coupling, and then at the isotropic Eliashberg equations, with an assumed μ* of 0.13, the conventional value (arXiv:cond-mat/9604124), which we take at the phonons' root mean square energy", "program": "dft"}, "notes": ["The DFT code relaxed the crystal again in r²SCAN, where its volume is the same. Linear response gave its harmonic phonons and their coupling to the electrons, on a mesh that stands for a supercell 12 Å wide. The electrons' smearing of 0.4 eV, with which the phonons were calculated, can hide a weak charge-density wave. For the sums over the Fermi surface, the phonons and their coupling were interpolated onto a much denser mesh."], "caution": "Some of these results are doubtful; see the notes after them.", "structure": {"origin_choice": 2, "cell": {"a": 5.436, "b": 10.204, "c": 18.948}, "sites": [["Ba", "8a", 0.125, 0.125, 0.125], ["Cu", "16g", 0.125, 0.125, 0.5033], ["P", "32h", 0.0578, 0.3154, 0.5707]], "relaxed_in": "r²SCAN", "starting_structure": "a calculated one from the Materials Project"}, "values": {"electron_phonon_coupling_lambda": null, "superconducting_temperature_K": null}, "ground_state": {"method": "r²SCAN", "program": "dft", "energy_above_hull_meV_per_atom": 0, "magnetic_order": "none"}, "notes_on_the_results": {"notes": ["No value is given. It is a semimetal or a poor metal, with a plasma energy of 1.4 eV in r²SCAN, whose few carriers depend too much on the functional and the mesh.", "The run's numbers follow all the same. They may be far off.", "Coupling: λ = 0.15, with 0.09 states per eV per atom at r²SCAN's Fermi level. The density of states is averaged over much less than 0.1 eV, and a mean over that range differs from it. The phonons that couple have a logarithmic mean of 19.5 meV and a root mean square of 26.9 meV, so λ⟨ω²⟩ = 111 meV². That product goes inversely as the mass of the atoms that move, so it weighs light atoms most, and compares the strength of scattering only between crystals of like masses. The highest phonon is 55.6 meV.", "Phonons under 17.6 meV give half of λ. By wavevector, the 25% of the zone that couples most strongly gives half. The three lowest of the 42 branches give 8%. By the atoms that move, Ba gives 0.02, Cu gives 0.05 and P gives 0.08.", "Transition: the isotropic Eliashberg equations give none down to 0.1 K with an assumed repulsion of μ* = 0.13, or even 0.10.", "The coupling makes the electrons 1 + λ = 1.15 times as heavy, and with that their heat capacity over the temperature is γ = 1.65 mJ/(mol K²) per formula unit. The bands alone give a plasma energy of E = 1.4 eV and a Fermi speed of v = 0.41 × 10⁶ m/s, in the mean over directions. With no isotropic transition, no gap, penetration depth or coherence length is given.", "With an eighth of the points on the mesh for the Fermi surface, λ comes out within 1%. The full mesh's density of states is within 3% of the converged one. The phonons' own mesh wasn't refined. The phonons were calculated directly at none of the wavevectors that would double the primitive cell, so an instability there could be missed."], "on_the_method": {"known_error": "In our tests on 39 superconductors it gave 0.3 to 5.5 times the measured transition temperature, and typically 1.3 times, on 20 its λ was typically 1.5 times the value inferred from experiment, and a few metals that hardly superconduct, or don't, got transitions of up to 12 K. Those runs had passed the checks that this one failed."}}, "run_times": {"this_property": ["r²SCAN single point (14 atoms, 48 k-points): 11 s on 4 vCPUs (AMD EPYC).", "r²SCAN single point (14 atoms, 324 k-points): 10 s on 16 vCPUs (AMD EPYC).", "r²SCAN relaxation (14 atoms, 160 k-points, 2 steps): 11 s on 16 vCPUs (AMD EPYC).", "r²SCAN DFPT electron–phonon coupling with its ground state, Boltzmann resistivity and Eliashberg equations (14 atoms, 243 k-points, 9-point q-mesh, 4,608-point fine k- and q-mesh): 1.8 h on 60 vCPUs (AMD EPYC).", "Together these used 105 vCPU-hours."]}}